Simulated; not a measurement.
{"material": "amorphous Si₁O₀.₈N₀.₈ on Si₃Ge", "family": "amorphous insulators on silicon, germanium and other cubic channels", "design": {"channel": "Si3Ge", "host": "Si", "guest": null, "share": 0.2, "nitrogen": 0.5}, "what": "one periodic stack of amorphous Si₁O₀.₈N₀.₈ and Si₃Ge(001), with two interfaces", "formula": "Ge24N50O51Si119", "method": "A stack is periodic, with two abrupt interfaces on Si₃Ge(001), and has no native oxide, interlayer, hydrogen or fixed charge. The insulator has just enough extra anions to take the electrons of the faces' cut bonds. The channel is an unstrained, ordered cell of eight atoms, and not a random alloy. The insulator was melted and quenched between the faces by the learned potential PET-MAD, with every mass set to 25 u, under restraints that keep the channel whole, its back bonds free of anions, the anions apart and the film unpolarised. Then r²SCAN relaxed it for up to about eight steps at one k-point, with the channel's inner planes held, and lined up the two sides by the potentials at their atoms. The insulator's edges are medians over 5 cells of the glass alone, which PET-MAD quenched and r²SCAN relaxed. They are from PBE0 with 1/ε∞ of exact exchange, in one snapshot of PET-MAD's zero-point and 300 K vibrations. The channel's edges are HSE06's at r²SCAN's lattice, with the valence edge raised as spin–orbit coupling raises r²SCAN's. The code is our DFT code, but for the channel's lattice and spin–orbit shift and the glass's ε∞, which are VASP's.", "check_against_measurements": {"summary": "This method failed its check, against internal photoemission from one group on 12 channels and photoemission from seven groups on silicon. Between channels, a change in the insulator's conduction edge over the channel's valence edge was 0.68 eV off (root mean square), where 0.5 was allowed and predicting no change gives 0.70. A change of insulator was 0.69 eV off for electrons, against 0.64, and 0.87 for holes, against 0.92. Without silica, both were about twice as far off as predicting no change. Against internal photoemission, the conduction edges of insulators other than silica lay 0.5 eV too low on silicon, on average, and 0.5 eV too high on germanium. Barriers for holes were 0.7 eV too high on average, and Al₂O₃'s and HfO₂'s on silicon 0.9 to 2.3 eV too high. Nine of the alloy channels weren't compared, SiGe among them. The channel's gap, which the barrier for electrons subtracts, is unchecked, as are the density, the permittivity and the bonds.", "properties": {}}, "caveats": ["The potential feels no long-range field, and it sets where the ions near the interface end up, and so the interface's dipole. Melting eight pairs again in r²SCAN moved their mean barriers by up to 0.7 eV, and the standard errors leave that out.", "A stack has a gap if r²SCAN gives it over 0.3 eV at its one k-point. The others are averaged in, and the mean is unsound if they are the majority.", "By our own rule, a cell is partly crystallised if its cations' strongest Bragg peak is over half a perfect crystal's. Glassy ones have 0.15 to 0.4 of it, and some lie between.", "The hybrid's gaps of these glasses can miss those of real films by about 2 eV either way. Silica's is 9.9 eV against a measured 8.9 (Afanas'ev and Stesmans, 2000)."], "against_photoemission": "This very pair wasn't compared. In the check's SiO₂ on Si, the insulator's conduction edge over the channel's valence edge is 0.11 eV below the median of 3 series of measurements (whose values span 0.2 eV), and the barrier for holes is 1.13 eV above the median of 5 series of measurements (whose values span 0.5 eV). Nitrogen moves the valence edge, and this design may miss by another amount.", "this_stack": {"electron_barrier_ev": null, "hole_barrier_ev": null, "r2scan_gap_at_one_k_point_ev": 0.191}, "mean_of_all_stacks": {"electron_barrier_ev": null, "hole_barrier_ev": null, "percent_with_a_gap": 20.0}, "partly_crystallised": false, "strongest_bragg_peak_of_the_cations": 0.336, "mean_atom_of_the_channel_faces": {"bonds_to_insulator_anions": 1.938, "bonds_to_insulator_cations": 0.25, "bonds_along_the_face": 0.125, "share_with_under_four_bonds": 0.125}, "largest_force_left_ev_angstrom": 0.126, "quench_ps": 13.8, "structure_from_learned_potential": {"lattice_angstrom": [[10.99, 0.0, 0.0], [0.0, 10.99, 0.0], [0.0, 0.0, 31.076]], "sites_fractional": [["Si", 0.0226, 0.995, 0.4561], ["Si", 0.2195, 0.211, 0.4477], ["Si", 0.0343, 0.4953, 0.4504], ["Si", 0.3135, 0.8047, 0.4364], ["Si", 0.4597, 0.968, 0.4366], ["Si", 0.7446, 0.2292, 0.4356], ["Si", 0.4889, 0.5361, 0.4374], ["Si", 0.7069, 0.7249, 0.4441], ["Ge", 0.1329, 0.3668, 0.4003], ["Si", 0.3666, 0.1248, 0.3987], ["Ge", 0.1254, 0.8717, 0.4023], ["Si", 0.3768, 0.6454, 0.3887], ["Ge", 0.6137, 0.3783, 0.4009], ["Si", 0.8962, 0.1168, 0.4021], ["Ge", 0.6211, 0.8731, 0.3971], ["Si", 0.8785, 0.6187, 0.4067], ["Si", 0.0021, 0.2497, 0.3547], ["Ge", 0.2444, 0.9997, 0.3534], ["Si", 0.9961, 0.7447, 0.3577], ["Ge", 0.2511, 0.5004, 0.3533], ["Si", 0.4951, 0.2479, 0.355], ["Ge", 0.7561, 0.0027, 0.3558], ["Si", 0.507, 0.7573, 0.3482], ["Ge", 0.7535, 0.5002, 0.3564], ["Si", 0.1236, 0.1264, 0.3094], ["Si", 0.3764, 0.3736, 0.3094], ["Si", 0.1236, 0.6264, 0.3094], ["Si", 0.3764, 0.8736, 0.3094], ["Si", 0.6236, 0.1264, 0.3094], ["Si", 0.8764, 0.3736, 0.3094], ["Si", 0.6236, 0.6264, 0.3094], ["Si", 0.8764, 0.8736, 0.3094], ["Si", 0.9986, 0.0014, 0.2662], ["Si", 0.2514, 0.2486, 0.2662], ["Si", 0.9986, 0.5014, 0.2662], ["Si", 0.2514, 0.7486, 0.2662], ["Si", 0.4986, 0.0014, 0.2662], ["Si", 0.7514, 0.2486, 0.2662], ["Si", 0.4986, 0.5014, 0.2662], ["Si", 0.7514, 0.7486, 0.2662], ["Ge", 0.1236, 0.3736, 0.222], ["Si", 0.3764, 0.1264, 0.222], ["Ge", 0.1236, 0.8736, 0.222], ["Si", 0.3764, 0.6264, 0.222], ["Ge", 0.6236, 0.3736, 0.222], ["Si", 0.8764, 0.1264, 0.222], ["Ge", 0.6236, 0.8736, 0.222], ["Si", 0.8764, 0.6264, 0.222], ["Si", 0.9986, 0.2486, 0.1768], ["Ge", 0.2514, 0.0014, 0.1768], ["Si", 0.9986, 0.7486, 0.1768], ["Ge", 0.2514, 0.5014, 0.1768], ["Si", 0.4986, 0.2486, 0.1768], ["Ge", 0.7514, 0.0014, 0.1768], ["Si", 0.4986, 0.7486, 0.1768], ["Ge", 0.7514, 0.5014, 0.1768], ["Si", 0.1236, 0.1264, 0.1326], ["Si", 0.3764, 0.3736, 0.1326], ["Si", 0.1236, 0.6264, 0.1326], ["Si", 0.3764, 0.8736, 0.1326], ["Si", 0.6236, 0.1264, 0.1326], ["Si", 0.8764, 0.3736, 0.1326], ["Si", 0.6236, 0.6264, 0.1326], ["Si", 0.8764, 0.8736, 0.1326], ["Si", 0.0021, 0.9983, 0.0865], ["Si", 0.2369, 0.2601, 0.0922], ["Si", 0.9834, 0.5152, 0.0914], ["Si", 0.254, 0.7431, 0.0886], ["Si", 0.4994, 0.0063, 0.0871], ["Si", 0.7614, 0.2463, 0.0855], ["Si", 0.5033, 0.4945, 0.0884], ["Si", 0.7484, 0.7541, 0.0908], ["Ge", 0.129, 0.4129, 0.0507], ["Si", 0.3592, 0.1407, 0.049], ["Ge", 0.0971, 0.8333, 0.0436], ["Si", 0.3854, 0.6243, 0.0447], ["Ge", 0.6276, 0.3676, 0.0417], ["Si", 0.9041, 0.1346, 0.0371], ["Ge", 0.6303, 0.8778, 0.0436], ["Si", 0.8876, 0.656, 0.0472], ["Si", 0.0239, 0.2461, 0.978], ["Ge", 0.2426, 0.9826, 0.0173], ["Si", 0.005, 0.7729, 0.9717], ["Ge", 0.2824, 0.4834, 0.9982], ["Si", 0.5863, 0.2206, 0.9836], ["Ge", 0.7747, 0.9895, 0.9963], ["Si", 0.5223, 0.7356, 0.0007], ["Ge", 0.7359, 0.5397, 0.0095], ["N", 0.1739, 0.312, 0.7611], ["Si", 0.0114, 0.291, 0.654], ["O", 0.9164, 0.6648, 0.5067], ["O", 0.864, 0.1867, 0.706], ["Si", 0.1847, 0.3686, 0.7085], ["Si", 0.2371, 0.9269, 0.7598], ["Si", 0.5256, 0.2899, 0.9128], ["N", 0.4111, 0.6648, 0.7193], ["Si", 0.9484, 0.2893, 0.8834], ["Si", 0.5623, 0.1524, 0.4965], ["O", 0.0256, 0.4756, 0.5533], ["O", 0.1545, 0.0229, 0.8924], ["N", 0.9753, 0.7308, 0.8239], ["O", 0.5062, 0.4358, 0.9128], ["N", 0.4146, 0.0039, 0.6044], ["O", 0.833, 0.8016, 0.5661], ["N", 0.4133, 0.2606, 0.7786], ["N", 0.5342, 0.7292, 0.7982], ["O", 0.5912, 0.5195, 0.8416], ["Si", 0.4488, 0.5137, 0.7088], ["N", 0.591, 0.8595, 0.8829], ["N", 0.2543, 0.111, 0.5652], ["Si", 0.5157, 0.8885, 0.6042], ["Si", 0.7406, 0.9024, 0.9], ["N", 0.197, 0.9972, 0.6535], ["Si", 0.2323, 0.5574, 0.8314], ["Si", 0.5404, 0.2778, 0.7453], ["O", 0.4804, 0.245, 0.8657], ["N", 0.2934, 0.6839, 0.8039], ["Si", 0.3731, 0.2853, 0.8323], ["O", 0.8038, 0.1108, 0.5735], ["O", 0.6186, 0.1273, 0.637], ["Si", 0.3194, 0.2626, 0.9866], ["O", 0.2882, 0.9909, 0.9623], ["N", 0.1336, 0.8075, 0.9404], ["N", 0.0994, 0.5095, 0.8052], ["N", 0.7794, 0.5017, 0.6965], ["O", 0.6583, 0.3553, 0.6038], ["N", 0.129, 0.1003, 0.4752], ["Si", 0.2464, 0.787, 0.8439], ["N", 0.4578, 0.4109, 0.5457], ["Si", 0.6945, 0.4653, 0.7418], ["N", 0.6893, 0.9029, 0.73], ["Si", 0.6416, 0.6226, 0.8096], ["O", 0.3916, 0.121, 0.6822], ["O", 0.4664, 0.7961, 0.957], ["O", 0.9675, 0.3841, 0.4796], ["N", 0.3168, 0.752, 0.4852], ["N", 0.5455, 0.5721, 0.6655], ["O", 0.6389, 0.9433, 0.5833], ["O", 0.0174, 0.0757, 0.8248], ["Si", 0.271, 0.1936, 0.773], ["O", 0.9365, 0.4328, 0.8975], ["O", 0.5885, 0.1344, 0.7451], ["Si", 0.6929, 0.8724, 0.679], ["O", 0.6264, 0.0997, 0.007], ["N", 0.9705, 0.1398, 0.6364], ["O", 0.9326, 0.3237, 0.7751], ["Si", 0.9513, 0.1091, 0.5834], ["N", 0.2255, 0.8488, 0.5822], ["N", 0.1858, 0.6573, 0.8715], ["N", 0.7554, 0.7391, 0.6546], ["O", 0.1623, 0.8468, 0.7235], ["N", 0.3725, 0.4973, 0.4725], ["O", 0.2429, 0.5616, 0.9488], ["Si", 0.5306, 0.3296, 0.5797], ["Si", 0.4687, 0.5159, 0.8718], ["N", 0.7027, 0.1531, 0.4773], ["N", 0.2571, 0.1703, 0.8277], ["Si", 0.6993, 0.5856, 0.6579], ["O", 0.049, 0.7051, 0.5693], ["N", 0.1672, 0.2478, 0.6731], ["O", 0.3759, 0.8755, 0.7586], ["Si", 0.4603, 0.7093, 0.6682], ["Si", 0.0364, 0.6072, 0.5302], ["O", 0.6014, 0.9737, 0.8063], ["N", 0.5549, 0.165, 0.5536], ["N", 0.4293, 0.2598, 0.6141], ["Si", 0.0745, 0.8359, 0.5913], ["O", 0.6041, 0.6187, 0.4537], ["Si", 0.2438, 0.1148, 0.6855], ["Si", 0.8352, 0.2257, 0.7555], ["Si", 0.2611, 0.9864, 0.6026], ["Si", 0.4629, 0.7925, 0.9048], ["O", 0.8174, 0.3737, 0.5443], ["O", 0.45, 0.6526, 0.8879], ["N", 0.2328, 0.0745, 0.7407], ["O", 0.537, 0.2951, 0.6922], ["O", 0.4918, 0.0245, 0.4849], ["N", 0.7312, 0.8147, 0.4852], ["Si", 0.6656, 0.0877, 0.5887], ["N", 0.2523, 0.2797, 0.4979], ["N", 0.7562, 0.0157, 0.9359], ["O", 0.0143, 0.9695, 0.5773], ["Si", 0.1635, 0.1737, 0.5256], ["Si", 0.0652, 0.3577, 0.7974], ["O", 0.6215, 0.6358, 0.9859], ["N", 0.6638, 0.2477, 0.9346], ["N", 0.0212, 0.2138, 0.5473], ["Si", 0.8686, 0.0751, 0.8314], ["Si", 0.7959, 0.7114, 0.6033], ["N", 0.5426, 0.8388, 0.6559], ["O", 0.4645, 0.781, 0.573], ["Si", 0.6048, 0.8429, 0.8275], ["N", 0.8017, 0.0981, 0.7823], ["N", 0.0061, 0.6283, 0.9477], ["Si", 0.3283, 0.7277, 0.583], ["N", 0.8202, 0.9411, 0.8527], ["Si", 0.2822, 0.6108, 0.498], ["O", 0.7278, 0.7403, 0.8272], ["Si", 0.009, 0.6293, 0.7885], ["Si", 0.4974, 0.1949, 0.6573], ["Si", 0.7971, 0.4091, 0.5954], ["O", 0.316, 0.4418, 0.7025], ["N", 0.1286, 0.5771, 0.4863], ["N", 0.7632, 0.5636, 0.6054], ["N", 0.5419, 0.4506, 0.7466], ["O", 0.3442, 0.6947, 0.6348], ["Si", 0.2257, 0.9218, 0.9218], ["O", 0.7851, 0.9778, 0.6559], ["Si", 0.0964, 0.9021, 0.6807], ["Si", 0.8638, 0.7895, 0.8499], ["N", 0.3296, 0.8564, 0.8864], ["Si", 0.8582, 0.8033, 0.511], ["O", 0.1745, 0.2239, 0.9734], ["O", 0.2861, 0.6157, 0.5522], ["O", 0.7143, 0.3194, 0.7548], ["O", 0.9843, 0.9776, 0.7016], ["Si", 0.1494, 0.6553, 0.9247], ["N", 0.3431, 0.4456, 0.8449], ["O", 0.0531, 0.3019, 0.8462], ["N", 0.9414, 0.2097, 0.933], ["Si", 0.4056, 0.1403, 0.5791], ["O", 0.0091, 0.3965, 0.9795], ["N", 0.8294, 0.1948, 0.8657], ["N", 0.0397, 0.4169, 0.6923], ["O", 0.7939, 0.4919, 0.9592], ["Si", 0.3907, 0.3641, 0.5019], ["N", 0.197, 0.9161, 0.8142], ["O", 0.8201, 0.7723, 0.9009], ["Si", 0.9343, 0.4911, 0.9461], ["Si", 0.9351, 0.5183, 0.7067], ["O", 0.9593, 0.9097, 0.4943], ["N", 0.4453, 0.2338, 0.9561], ["Si", 0.4033, 0.7327, 0.768], ["O", 0.044, 0.8126, 0.6427], ["O", 0.7402, 0.5581, 0.7788], ["Si", 0.8922, 0.0653, 0.6752], ["Si", 0.9595, 0.3557, 0.5319], ["O", 0.4807, 0.2646, 0.4767], ["N", 0.9131, 0.3664, 0.6242], ["Si", 0.1572, 0.0512, 0.841], ["Si", 0.6698, 0.02, 0.762], ["O", 0.8959, 0.8637, 0.9789], ["Si", 0.7896, 0.1618, 0.9193], ["N", 0.9714, 0.6283, 0.7381]]}, "structure_after_r2scan": {"lattice_angstrom": [[10.99, 0.0, 0.0], [0.0, 10.99, 0.0], [0.0, 0.0, 31.076]], "sites_fractional": [["Si", 0.0238, 0.9924, 0.4569], ["Si", 0.2202, 0.2101, 0.4486], ["Si", 0.0326, 0.4935, 0.4513], ["Si", 0.3182, 0.8046, 0.4374], ["Si", 0.4615, 0.9679, 0.4373], ["Si", 0.744, 0.2284, 0.4371], ["Si", 0.4888, 0.5358, 0.4389], ["Si", 0.7065, 0.7244, 0.4451], ["Ge", 0.1331, 0.3661, 0.4009], ["Si", 0.3677, 0.1245, 0.3995], ["Ge", 0.126, 0.869, 0.4017], ["Si", 0.3771, 0.6422, 0.3886], ["Ge", 0.6128, 0.3786, 0.4012], ["Si", 0.8951, 0.115, 0.4022], ["Ge", 0.6221, 0.8736, 0.3977], ["Si", 0.8775, 0.617, 0.4075], ["Si", 0.0018, 0.2486, 0.355], ["Ge", 0.2459, 0.9998, 0.3539], ["Si", 0.9945, 0.7428, 0.3581], ["Ge", 0.2507, 0.4996, 0.3535], ["Si", 0.4946, 0.2479, 0.3554], ["Ge", 0.7563, 0.0023, 0.3558], ["Si", 0.5064, 0.7579, 0.3489], ["Ge", 0.7532, 0.5006, 0.3567], ["Si", 0.1236, 0.1264, 0.3094], ["Si", 0.3764, 0.3736, 0.3094], ["Si", 0.1236, 0.6264, 0.3094], ["Si", 0.3764, 0.8736, 0.3094], ["Si", 0.6236, 0.1264, 0.3094], ["Si", 0.8764, 0.3736, 0.3094], ["Si", 0.6236, 0.6264, 0.3094], ["Si", 0.8764, 0.8736, 0.3094], ["Si", 0.9986, 0.0014, 0.2662], ["Si", 0.2514, 0.2486, 0.2662], ["Si", 0.9986, 0.5014, 0.2662], ["Si", 0.2514, 0.7486, 0.2662], ["Si", 0.4986, 0.0014, 0.2662], ["Si", 0.7514, 0.2486, 0.2662], ["Si", 0.4986, 0.5014, 0.2662], ["Si", 0.7514, 0.7486, 0.2662], ["Ge", 0.1236, 0.3736, 0.222], ["Si", 0.3764, 0.1264, 0.222], ["Ge", 0.1236, 0.8736, 0.222], ["Si", 0.3764, 0.6264, 0.222], ["Ge", 0.6236, 0.3736, 0.222], ["Si", 0.8764, 0.1264, 0.222], ["Ge", 0.6236, 0.8736, 0.222], ["Si", 0.8764, 0.6264, 0.222], ["Si", 0.9986, 0.2486, 0.1768], ["Ge", 0.2514, 0.0014, 0.1768], ["Si", 0.9986, 0.7486, 0.1768], ["Ge", 0.2514, 0.5014, 0.1768], ["Si", 0.4986, 0.2486, 0.1768], ["Ge", 0.7514, 0.0014, 0.1768], ["Si", 0.4986, 0.7486, 0.1768], ["Ge", 0.7514, 0.5014, 0.1768], ["Si", 0.1236, 0.1264, 0.1326], ["Si", 0.3764, 0.3736, 0.1326], ["Si", 0.1236, 0.6264, 0.1326], ["Si", 0.3764, 0.8736, 0.1326], ["Si", 0.6236, 0.1264, 0.1326], ["Si", 0.8764, 0.3736, 0.1326], ["Si", 0.6236, 0.6264, 0.1326], ["Si", 0.8764, 0.8736, 0.1326], ["Si", 0.005, 0.9948, 0.0875], ["Si", 0.2344, 0.2611, 0.091], ["Si", 0.9818, 0.5162, 0.0913], ["Si", 0.2566, 0.742, 0.0889], ["Si", 0.5026, 0.0051, 0.0871], ["Si", 0.7604, 0.2452, 0.0857], ["Si", 0.5038, 0.4928, 0.0887], ["Si", 0.7481, 0.7532, 0.0913], ["Ge", 0.1297, 0.4253, 0.0478], ["Si", 0.3705, 0.1494, 0.0501], ["Ge", 0.1113, 0.8417, 0.0436], ["Si", 0.3894, 0.6246, 0.045], ["Ge", 0.6229, 0.363, 0.0418], ["Si", 0.9028, 0.1281, 0.0392], ["Ge", 0.6325, 0.8771, 0.0431], ["Si", 0.8847, 0.6546, 0.0466], ["Si", 0.0238, 0.2357, 0.9825], ["Ge", 0.2542, 0.9928, 0.0167], ["Si", 0.0148, 0.77, 0.9775], ["Ge", 0.2921, 0.4826, 0.9977], ["Si", 0.5841, 0.2155, 0.9843], ["Ge", 0.7838, 0.9807, 0.9968], ["Si", 0.5288, 0.7309, 0.0008], ["Ge", 0.7362, 0.5333, 0.0114], ["N", 0.1732, 0.3094, 0.7617], ["Si", 0.0127, 0.2902, 0.6535], ["O", 0.9144, 0.6622, 0.5075], ["O", 0.8586, 0.1821, 0.7072], ["Si", 0.1837, 0.3657, 0.7091], ["Si", 0.2366, 0.924, 0.7604], ["Si", 0.5274, 0.2861, 0.9132], ["N", 0.4091, 0.6617, 0.7197], ["Si", 0.9562, 0.2856, 0.8866], ["Si", 0.5616, 0.15, 0.4975], ["O", 0.0255, 0.473, 0.5534], ["O", 0.1557, 0.0185, 0.8934], ["N", 0.9763, 0.728, 0.8244], ["O", 0.5086, 0.432, 0.9136], ["N", 0.4122, 0.0001, 0.6048], ["O", 0.833, 0.8004, 0.5666], ["N", 0.414, 0.2574, 0.7793], ["N", 0.5344, 0.7255, 0.7984], ["O", 0.5917, 0.5162, 0.8422], ["Si", 0.4479, 0.5111, 0.709], ["N", 0.5929, 0.8557, 0.8836], ["N", 0.2533, 0.1085, 0.5656], ["Si", 0.5139, 0.8851, 0.6051], ["Si", 0.7428, 0.8989, 0.9004], ["N", 0.196, 0.9936, 0.6542], ["Si", 0.2312, 0.5543, 0.8325], ["Si", 0.5412, 0.2746, 0.7459], ["O", 0.4829, 0.2418, 0.8659], ["N", 0.2928, 0.6802, 0.8048], ["Si", 0.3744, 0.2822, 0.8328], ["O", 0.8026, 0.1071, 0.5742], ["O", 0.6173, 0.1232, 0.6375], ["Si", 0.321, 0.2607, 0.9872], ["O", 0.2954, 0.9906, 0.9618], ["N", 0.1393, 0.8042, 0.9427], ["N", 0.0982, 0.5068, 0.806], ["N", 0.7783, 0.4993, 0.6969], ["O", 0.6578, 0.3535, 0.6045], ["N", 0.1283, 0.0989, 0.4757], ["Si", 0.2468, 0.7835, 0.8447], ["N", 0.4589, 0.4083, 0.5464], ["Si", 0.6936, 0.4628, 0.7419], ["N", 0.6919, 0.9003, 0.7308], ["Si", 0.6418, 0.6185, 0.8098], ["O", 0.391, 0.1176, 0.6828], ["O", 0.4699, 0.7924, 0.9578], ["O", 0.9676, 0.3813, 0.48], ["N", 0.322, 0.7476, 0.4856], ["N", 0.5448, 0.57, 0.6661], ["O", 0.6368, 0.9396, 0.5838], ["O", 0.0192, 0.0732, 0.8257], ["Si", 0.2707, 0.1912, 0.7736], ["O", 0.9612, 0.4264, 0.9046], ["O", 0.5896, 0.1313, 0.7459], ["Si", 0.6934, 0.8702, 0.6796], ["O", 0.6247, 0.096, 0.0082], ["N", 0.9688, 0.1393, 0.6372], ["O", 0.9316, 0.3205, 0.7762], ["Si", 0.9501, 0.1069, 0.5843], ["N", 0.223, 0.8453, 0.5826], ["N", 0.1865, 0.6544, 0.8729], ["N", 0.7558, 0.7364, 0.6554], ["O", 0.1608, 0.8442, 0.7242], ["N", 0.3722, 0.4949, 0.4733], ["O", 0.2506, 0.5566, 0.9483], ["Si", 0.5303, 0.3266, 0.5806], ["Si", 0.4694, 0.5124, 0.8726], ["N", 0.7027, 0.1514, 0.4786], ["N", 0.2577, 0.1678, 0.8286], ["Si", 0.6985, 0.5832, 0.6582], ["O", 0.0458, 0.702, 0.5706], ["N", 0.1672, 0.2443, 0.674], ["O", 0.3751, 0.8721, 0.7594], ["Si", 0.4591, 0.7065, 0.6687], ["Si", 0.0347, 0.6057, 0.5311], ["O", 0.6023, 0.9699, 0.8072], ["N", 0.5543, 0.1617, 0.5544], ["N", 0.429, 0.2563, 0.6146], ["Si", 0.0722, 0.8332, 0.5923], ["O", 0.6023, 0.6196, 0.4551], ["Si", 0.2434, 0.1112, 0.6861], ["Si", 0.8337, 0.2231, 0.7566], ["Si", 0.2588, 0.9833, 0.6029], ["Si", 0.465, 0.7889, 0.9054], ["O", 0.8165, 0.372, 0.5445], ["O", 0.4517, 0.6487, 0.8892], ["N", 0.2326, 0.0717, 0.7415], ["O", 0.538, 0.2907, 0.6927], ["O", 0.4916, 0.0218, 0.4858], ["N", 0.7315, 0.8157, 0.4855], ["Si", 0.6646, 0.0834, 0.5893], ["N", 0.2512, 0.2785, 0.4988], ["N", 0.7604, 0.0109, 0.9371], ["O", 0.0134, 0.9675, 0.5782], ["Si", 0.1624, 0.1722, 0.5264], ["Si", 0.0647, 0.3548, 0.798], ["O", 0.6264, 0.6305, 0.9853], ["N", 0.664, 0.2415, 0.9357], ["N", 0.0198, 0.2113, 0.5479], ["Si", 0.8708, 0.0735, 0.8326], ["Si", 0.7954, 0.7098, 0.604], ["N", 0.5421, 0.8359, 0.6568], ["O", 0.4623, 0.7779, 0.5737], ["Si", 0.605, 0.8387, 0.828], ["N", 0.8008, 0.0971, 0.7844], ["N", 0.0167, 0.623, 0.9539], ["Si", 0.3263, 0.7248, 0.5837], ["N", 0.8222, 0.9387, 0.8535], ["Si", 0.2805, 0.6076, 0.4985], ["O", 0.7284, 0.7363, 0.8278], ["Si", 0.0088, 0.6272, 0.7886], ["Si", 0.4963, 0.1915, 0.6579], ["Si", 0.7961, 0.4078, 0.5955], ["O", 0.3157, 0.438, 0.7035], ["N", 0.1264, 0.577, 0.4868], ["N", 0.7617, 0.5619, 0.6055], ["N", 0.5412, 0.4479, 0.7467], ["O", 0.3429, 0.6912, 0.6354], ["Si", 0.2291, 0.9179, 0.9224], ["O", 0.7848, 0.9755, 0.6561], ["Si", 0.0946, 0.8998, 0.6815], ["Si", 0.8646, 0.7866, 0.8503], ["N", 0.3315, 0.8522, 0.8872], ["Si", 0.8578, 0.8012, 0.5116], ["O", 0.1753, 0.2169, 0.9766], ["O", 0.283, 0.6134, 0.5527], ["O", 0.7127, 0.3169, 0.7558], ["O", 0.9834, 0.9765, 0.7024], ["Si", 0.1539, 0.653, 0.9264], ["N", 0.3434, 0.4424, 0.8461], ["O", 0.0543, 0.2996, 0.8474], ["N", 0.9435, 0.2072, 0.9369], ["Si", 0.4046, 0.1367, 0.5799], ["O", 0.0168, 0.3881, 0.9892], ["N", 0.8366, 0.1925, 0.8685], ["N", 0.0398, 0.4148, 0.6921], ["O", 0.805, 0.479, 0.9632], ["Si", 0.3903, 0.3615, 0.503], ["N", 0.1988, 0.9132, 0.8152], ["O", 0.8227, 0.7692, 0.9017], ["Si", 0.9465, 0.4858, 0.9525], ["Si", 0.935, 0.517, 0.7063], ["O", 0.9622, 0.9051, 0.4945], ["N", 0.4447, 0.2298, 0.9559], ["Si", 0.402, 0.7292, 0.7684], ["O", 0.0425, 0.8097, 0.6436], ["O", 0.7407, 0.5526, 0.7797], ["Si", 0.8908, 0.0637, 0.6759], ["Si", 0.9587, 0.3532, 0.5325], ["O", 0.4791, 0.2612, 0.4775], ["N", 0.9125, 0.3658, 0.6243], ["Si", 0.159, 0.0477, 0.8418], ["Si", 0.6707, 0.0171, 0.7628], ["O", 0.9055, 0.8655, 0.98], ["Si", 0.7925, 0.1581, 0.9212], ["N", 0.9707, 0.626, 0.7383]]}, "definitions": "The barrier for holes is the channel's valence edge less the insulator's, and that for electrons is the insulator's conduction edge less the channel's. By our own rule, the glass's valence edge passes over one filled level for every 20 anions, which in oxides usually puts it 0.2 to 0.7 eV under the highest, and with nitrogen can put it further. Its conduction edge passes over up to as many empty levels that are spread over fewer than ten atoms.", "notes_on_the_results": {"why_null": "Most of this design's stacks have no gap, so charge can cross their interfaces and pin the line-up. The mean barriers are left null, as are those of each stack with no gap."}, "run_times": ["r²SCAN and HSE06 on the channel's crystal in our DFT code (8 atoms): 120 s on 16 vCPUs (Intel Xeon).", "melt, quench and vibrations of the glass with PET-MAD, 6 runs (125 atoms): 1,807 to 3,124 s each on 4 vCPUs (AMD EPYC).", "r²SCAN relaxation of the glass in our DFT code, 5 runs (125 atoms): 89 to 434 s each on 16 vCPUs (AMD EPYC).", "levels of the glass in our DFT code, once with HSE06 and twice with dielectric-dependent PBE0, 5 runs (125 atoms): 281 to 481 s each on 16 vCPUs (AMD EPYC, Intel Xeon).", "r²SCAN relaxation of the glass in our DFT code, with no result: 279 s on 16 vCPUs (AMD EPYC).", "melt and quench of the insulator on the channel with PET-MAD, 10 runs (244 atoms): 1,077 to 2,234 s each on 16 vCPUs (AMD EPYC).", "r²SCAN relaxation of the stack in our DFT code, 10 runs (244 atoms): 136 to 383 s each on 16 vCPUs (Intel Xeon)."]}